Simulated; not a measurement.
{"formula": "YbAu4", "space_group": "I4/m", "property": "surface energy and work function", "of": {"face": "(1 0 1)", "termination": "Au, with Au at 0.75 Å and Yb at 1.46 Å beneath it as cut"}, "method": {"name": "r²SCAN on a slab", "program": "dft"}, "notes": ["The cut breaks 34.0 Au–Au (2.93 to 3.07 Å) and 15.1 Yb–Au (3.00 Å) bonds per nm², for the two new faces together.", "The slab is bare and stoichiometric. A learned potential (PET-OMat) chose its cut and starting positions, from which r²SCAN relaxed it.", "The values leave out spin–orbit coupling.", "The remaining notes are on the crystal's structure and ground state.", "r²SCAN binds trivalent Yb too weakly, by about 0.6 eV for each Yb atom beyond its usual error, and divalent YbCl₂ by 0.4, in our tests against measurement. It also puts Yb's filled 4f levels too high, which narrows the gap of a compound of divalent Yb or closes it."], "caution": "Some of these results are doubtful; see the notes after them.", "values": {"surface_energy_J_per_m2": null, "work_function_eV": null}, "structure": {"cell": {"a": 6.684, "c": 4.267}, "sites": [["Yb", "2a", 0, 0, 0], ["Au", "8h", 0.1981, 0.4064, 0]], "relaxed_in": "r²SCAN", "starting_structure": "a measured one from the Crystallography Open Database", "slab": {"atoms": 20, "thickness_A": 14.4, "surface_cell": {"a": 5.19, "b": 5.19, "gamma": 80.3}}}, "ground_state": {"method": "r²SCAN", "program": "dft", "energy_above_hull_meV_per_atom": 1, "magnetic_order": "antiferromagnetic"}, "notes_on_the_results": {"notes": ["More than 3.5 Å below the face, neighbouring atoms move 1.2 Å against each other as the slab relaxes, so it may no longer be a piece of this crystal. So its figures are unreliable, and none is given as a value.", "The remaining notes are on the crystal's structure and ground state.", "Its volume ends 5% larger than in the measured structure from which it began, which is beyond the usual error.", "DFT often gives a metal weak moments that the real one lacks, so this one's may not be real.", "Spin–orbit coupling takes the ground state's density of states at the Fermi level from 0.95 to 1.65 per eV per atom. So large a change may come from a sharp peak, and is then unreliable.", "Spin–orbit coupling takes the ground state's largest spin moment from 0.34 to 0.21 μB."], "on_the_method": {"known_error": "None applies, since it gives no value."}}, "run_times": {"this_property": ["The learned potential PET-OMat, first guess at the structure, which DFT may not use (10 atoms): 9 s on 4 vCPUs (AMD EPYC).", "The learned potential PET-OMat, screening and relaxations of candidate slabs, 3 runs (at most 96 atoms): from 40 s (1 face) to 2.3 min (15 faces) on 16 vCPUs (AMD EPYC), summing to 4.0 min.", "r²SCAN relaxation in a fixed cell, 4 runs (spin-polarised, cell with vacuum): from 2.4 min (30 atoms, 35 k-points, 5 steps) to 10 min (20 atoms, 49 k-points, 10 steps) on 16 vCPUs, summing to 30 min.", "r²SCAN single point, 6 runs (spin-polarised): from 2.4 min (10 atoms, 1,078 k-points) to 6.8 min (20 atoms, 121 k-points, cell with vacuum) on 16 vCPUs (Intel Xeon), summing to 28 min.", "Together these used 17 vCPU-hours.", "These runs were for 3 cuts of its faces together."]}}